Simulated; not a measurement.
{"property": "XPS core-level shifts at a defect", "host": "silicon", "formula": "Si", "space_group": "Fd-3m", "defect": "an interstitial F next to an interstitial O", "symbol": "F_i–O_i(+1)", "charge": 1, "series": ["Core-level shifts of O in silicon", "Core-level shifts of F in silicon", "Core-level shifts of the host's atoms around an interstitial guest next to an interstitial O in silicon"], "method": "Every value is calculated by DFT, and not measured, in the plane-wave PAW program VASP 6.6.1. The cell has 216 sites, on a lattice from r²SCAN in our DFT code, with one mean-value k-point, a cutoff of 410 eV and the PAW files F, O and Si_GW. The start is the lowest state of this charge in an earlier search of many sites, shapes and spins, in r²SCAN and HSE06. Its relaxation is in the meta-GGA r²SCAN, as a closed shell. That state's bonds, charges and core levels are used to choose at most three atoms, within 5.5 Å of the defect. On that structure, r²SCAN, the screened hybrid HSE06 and the GGA PBEsol give each one's binding energy as the difference of two total energies (ΔSCF), without and with a whole core hole. Its electron leaves the cell, the valence electrons relax, and the atoms and the other core electrons are held. The hole has no spin, and there is no spin–orbit coupling. Such an energy holds a constant of the PAW file, so only its shift is given, from a reference in the same supercell. Our own code aligns each cell with the perfect one by its far atoms' core levels, and takes out the potential of a charged defect's images, as Kumagai and Oba's point charges (Phys. Rev. B 89, 195205) in the crystal's calculated static permittivity. The warm-ups start from neutral atoms' density, which in a charged cell draws a harmless warning from VASP's mixer (BRMIX).", "definitions": "A positive shift is to a higher binding energy. It's that between two peaks of one sample, with one Fermi level, in the limit of few defects. A defect that moves the Fermi level also moves all the peaks together, which isn't counted. A charged defect's own potential is counted, with no screening by free carriers or by a nearby defect of the other sign. The initial-state part is from the Kohn–Sham core level in the ground state, and the screening part is the rest, which is negative where the electrons screen the hole better than at the reference. The final state is the one that an SCF with a closed shell reached, and there are no satellites, widths or intensities. Few atoms lie beside a dilute defect, so a shift doesn't show that its peak could be seen. A small v is a vacancy.", "lab_check": "This method missed its lab check, whose mark was a mean miss of 25%. On 36 shifts of a host's atom with one or two known bonds changed, r²SCAN's mean miss was 0.63 eV, or 56% of the measured shifts' mean size (59% in HSE06 and 52% in PBEsol). Of the 34 that were measured at 0.3 eV or more, it gave 33 the right sign and 1 almost no shift, but it gave the smaller shift of Si–H in silicon the wrong sign. All are lines of O, C, Si, Ge or As, so no metal's line was checked, and none was measured at a lone defect in a bulk crystal. They are of the same bond at a surface, at an interface or in a film, where its strain, screening and charge differ. Our shift was too large in 13 of the 14 where our defect was charged (mostly O–H), and too small in 15 of the 22 where it was neutral. On 6 shifts between two forms of a guest, mostly in heavily doped or implanted samples, r²SCAN's mean miss was 2.55 eV (89%), with every sign right. Most of that miss is from two shifts in SiO₂ between forms of opposite charge, which it made about 2.5 times too large.", "known_error": "In our tests in r²SCAN, a cell about twice as large moved 35 shifts at 16 charged defects by a mean 0.02 eV (1.5% of their mean size) and at most 0.08, and 12 shifts at 6 neutral ones by a mean 0.04 eV (6%) and at most 0.15, at a deep defect in silicon. A cutoff of 600 eV with harder PAW files for the light elements moved 20 shifts by a mean 0.01 eV (0.7%). Like atoms' core levels in the perfect cells differ by up to 0.04 eV, and mostly by under 0.01, so a shift of under 0.1 eV means little. Searching 61 defects again, with three times the random moves, found a lower state at 7 of their 183 stable charges (4%).", "notes": ["With one k-point, atoms that should be alike beside a deep defect in silicon can differ in their places and shifts, and the most shifted of them is the one given. ", "In our tests on a few gas molecules, the frozen core of this PAW file for Si made Si 2p shifts about 10% larger than all-electron ΔSCF's in PySCF with bonds to F or Cl, and about 20% with bonds to O."], "lines": [{"line": "O 1s", "atom": "O1", "which": "the defect's own O", "neighbours_in_r²SCAN": "2 Si at 1.61 to 1.66 Å", "against": "the line of O_i(0) in the same crystal", "shift_eV": {"r²SCAN": 0.85, "HSE06": 0.89, "PBEsol": 0.76}, "agreement_between_methods": "The three methods agree on the sign. They span 0.13 eV, or 16% of their mean size.", "parts_in_r²SCAN_eV": {"initial_state": 0.85, "screening": 0.0}, "alignment_and_images_included_in_r²SCAN_eV": 0.23, "reference_sites_in_r²SCAN": [{"neighbours": "2 Si at 1.61 Å"}]}, {"line": "F 1s", "atom": "F2", "which": "the defect's own F", "neighbours_in_r²SCAN": "2 Si at 1.72 to 1.82 Å", "against": "the line of F_i(+1) in the same crystal", "shift_eV": {"r²SCAN": -0.02, "HSE06": -0.03, "PBEsol": -0.01}, "agreement_between_methods": "The three methods agree that it's within 0.1 eV of zero. They span 0.02 eV.", "parts_in_r²SCAN_eV": {"initial_state": -0.02, "screening": 0.0}, "alignment_and_images_included_in_r²SCAN_eV": 0.01, "reference_sites_in_r²SCAN": [{"neighbours": "2 Si at 1.75 Å"}]}, {"line": "Si 2p", "atom": "Si3", "which": "the Si whose bonds the defect changes most, or one of several such, which is on or near a site of its own, 1.6 Å from the nearest part of the defect", "neighbours_in_r²SCAN": "1 O at 1.61 Å, 1 F at 1.72 Å and 2 Si at 2.30 Å", "against": "the line of Si in the perfect crystal", "shift_eV": {"r²SCAN": 2.28, "HSE06": 2.31, "PBEsol": 2.03}, "agreement_between_methods": "The three methods agree on the sign. They span 0.28 eV, or 13% of their mean size.", "parts_in_r²SCAN_eV": {"initial_state": 1.71, "screening": 0.57}, "alignment_and_images_included_in_r²SCAN_eV": 0.25, "reference_sites_in_r²SCAN": [{"neighbours": "4 Si at 2.36 Å"}]}], "structure_in_r²SCAN": {"shape": "One O lies between the sites, with 2 Si at 1.61 to 1.66 Å. One F lies between the sites, with 2 Si at 1.72 to 1.82 Å. Those two atoms are 2.39 Å apart. Of the host's other atoms, these have drawn apart: Si–Si from 2.36 to 3.31 Å.", "largest_force_eV_per_Å": 0.03, "triplet_above_the_closed_shell_at_this_structure_and_k_point_eV": 1.1, "nearest_and_most_shifted_atoms": {"columns": "atom, x, y and z (Å from the defect's middle), and initial-state shift (eV; F 1s, O 1s and Si 2p) from its own site in the perfect crystal, or for one of the defect's own atoms from its reference", "rows": ["O1 0.772 -0.778 -0.473 +0.85", "F2 -0.772 0.779 0.473 -0.02", "Si3 0.369 -0.376 1.035 +1.71", "Si4 1.843 -1.849 -1.152 +0.72", "Si5 -1.411 1.403 -1.111 +1.48", "Si6 -2.644 2.636 0.446 +0.25", "Si7 1.811 1.108 2.036 +0.19", "Si8 -1.116 -1.816 2.035 +0.18", "Si9 0.336 -3.146 -2.357 +0.09", "Si10 3.141 -0.342 -2.357 +0.08", "Si11 -1.084 3.792 1.815 +0.34", "Si12 -3.800 1.075 1.817 +0.34", "Si13 3.045 -3.052 0.471 +0.20", "Si14 0.278 2.442 3.230 +0.36", "Si15 0.328 2.435 -2.278 +0.39", "Si16 -2.450 -0.287 3.232 +0.35", "Si17 -2.440 -0.338 -2.273 +0.40", "Si18 3.035 2.383 0.464 +0.39", "Si19 -2.389 -3.042 0.467 +0.39"]}, "references": {"F_i(+1)": "One F lies between the sites, with 2 Si at 1.75 Å. Of the host's other atoms, these have drawn apart: Si–Si from 2.36 to 3.50 Å.", "O_i(0)": "One O lies between the sites, with 2 Si at 1.61 Å. Of the host's other atoms, these have drawn apart: Si–Si from 2.36 to 3.21 Å."}, "primitive_cell_Å": ["0.0000 2.7221 -2.7221", "-2.7221 -2.7221 0.0000", "0.0000 2.7221 2.7221"], "supercell_matrix": [[-3, -6, -3], [-3, 0, 3], [-3, 0, -3]], "nearest_image_Å": 16.3}, "run_times": ["r²SCAN relaxation in VASP, with core levels and a triplet's single point, 2 runs (217 to 218 atoms): 1,629 to 2,398 s each on 16 vCPUs (AMD EPYC).", "r²SCAN relaxation of the perfect cell in VASP, with core levels and Bader charges (216 atoms): 645 s on 16 vCPUs (AMD EPYC).", "r²SCAN relaxation in VASP, with core levels, a triplet's single point and Bader charges (217 atoms): 2,161 s on 16 vCPUs (AMD EPYC).", "r²SCAN single point in VASP, and its Bader charges in critic2 (216 atoms): 600 s on 16 vCPUs (AMD EPYC).", "r²SCAN single points without a core hole and with each, in VASP, from a semilocal warm-up, 4 runs (216 to 218 atoms): 562 to 4,594 s each on 16 vCPUs (AMD EPYC, Intel Xeon).", "HSE06 single point without a core hole, in VASP, from a semilocal warm-up, 4 runs (216 to 218 atoms): 1,399 to 3,092 s each on 16 vCPUs (AMD EPYC).", "HSE06 single point with a core hole, in VASP, from a semilocal warm-up, 6 runs (216 to 218 atoms): 1,311 to 2,052 s each on 16 vCPUs (AMD EPYC).", "PBEsol single points without a core hole and with each, in VASP, from a semilocal warm-up, 4 runs (216 to 218 atoms): 415 to 1,314 s each on 16 vCPUs (AMD EPYC).", "PBEsol single point without a core hole, in VASP, from a semilocal warm-up (216 atoms): 205 s on 16 vCPUs (AMD EPYC)."]}